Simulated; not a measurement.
{"formula": "Ag2CdSiTe4", "space_group": "I-42m", "property": "point defect", "of": {"defect": "Te on Cd's site"}, "method": {"name": "r²SCAN+rVV10 supercell at one k-point, searched from several starting structures in PBEsol, corrected for its size, and set against HSE06's band edges", "program": "VASP 6.6.1, with our DFT code for the band edges and the permittivity, and pydefect 0.10.1 for the correction", "known_error": "This sort of defect wasn't checked systematically, but donors' levels deeper than 0.1 eV were 0.4 eV from measured ones on average, and anion vacancies' 0.6 eV; formation energies were 0.5 eV off for Schottky and Frenkel pairs, nearly all in halides, and a like calculation of neutral oxygen vacancies was 0.8 eV off."}, "notes": ["Charges from +4 to −2 were calculated, in a supercell of 48 atoms whose images lie 11.7 Å apart. There, at one mean-value k-point, away from Γ, VASP relaxed 25 defect structures with PBEsol, and then, with r²SCAN+rVV10, the best at each charge that the defect held. A relaxation stops, often at its first step in the second functional, once it is predicted to gain under 4 meV more in the first or 8 meV in the second, and that gain is counted. One that runs out of steps may have up to 50 meV left. The size correction (after Kumagai and Oba) uses a static permittivity of 11.0 to 12.1 by axis.", "The remaining notes are on the crystal's structure and ground state.", "r²SCAN+rVV10 puts Cu's and Ag's filled d levels too high, so such a compound's gap is typically 0.6 to 1.1 eV too narrow, and can close.", "With spin–orbit coupling a gap in r²SCAN+rVV10 is usually too narrow, so it needn't be nearer the real one than the gap without."], "caution": "Some of these results are doubtful; see the notes after them.", "structure": {"cell": {"a": 6.269, "c": 12.613}, "sites": [["Ag", "4d", 0, 0.5, 0.25], ["Cd", "2a", 0, 0, 0], ["Si", "2b", 0, 0, 0.5], ["Te", "8i", 0.2276, 0.2276, 0.3785]], "relaxed_in": "r²SCAN+rVV10", "starting_structure": "a calculated one, made by putting other elements into a structure from the Materials Project or the Crystallography Open Database and relaxing it with the learned potential PET-OMat"}, "values": {"host_band_gap_eV": 1.11, "stable_charges": [1, 0, -1, -2], "transition_levels": [{"charges": "+1/0", "above_valence_band_eV": 0.08, "below_conduction_band_eV": 1.03}, {"charges": "0/-1", "above_valence_band_eV": 0.79, "below_conduction_band_eV": 0.32}, {"charges": "-1/-2", "above_valence_band_eV": 1.02, "below_conduction_band_eV": 0.09}], "formation_energy_with_fermi_level_at_valence_band_top_eV": {"+1": 0.84, "0": 0.93, "-1": 1.72, "-2": 2.73}, "formation_energy_with_fermi_level_in_mid_gap_eV": 0.93, "growth_for_these_energies": {"favours_the_defect": "most", "chemical_potentials_from_elements_at_0_K_eV": {"Te": 0.0, "Cd": -1.03}, "in_equilibrium_with": ["the phases into which the crystal would decompose, in its place", "elemental Te", "solid SiTe₂ (structure by analogy)", "solid Ag₈SiTe₆ from Alexandria"]}, "opposite_growth": {"chemical_potentials_from_elements_at_0_K_eV": {"Te": -0.01, "Cd": -1.02}, "in_equilibrium_with": ["the phases into which the crystal would decompose, in its place", "solid CdTe from the Materials Project", "solid Ag₈SiTe₆ from Alexandria", "solid Si₂Te₃ from our own calculations"], "adds_to_formation_energy_eV": 0.02}, "unpaired_electrons": {"+1": 1, "0": 0, "-1": 1, "-2": 0}, "capture_of_a_carrier": {"charge_before": -1, "captures": "hole", "zero_phonon_line_eV": 0.79, "relaxation_energy_eV": 0.38, "mean_phonon_energy_meV": 8, "huang_rhys_factor": null, "classical_barrier_to_nonradiative_capture_eV": 0.11, "emission_peak_if_radiative_eV": 0.41, "emission_width_at_300_K_eV": 0.33}}, "ground_state": {"method": "r²SCAN+rVV10", "program": "our DFT code", "energy_above_hull_meV_per_atom": 13, "magnetic_order": "none"}, "notes_on_the_results": {"notes": ["Aligned by the mean electrostatic potential, HSE06's valence-band top lies 0.29 eV below r²SCAN+rVV10's, and its conduction-band bottom 0.19 eV above r²SCAN+rVV10's, whose gap is 0.64 eV with the supercell's settings. These values leave out spin–orbit coupling, which narrows the ground state's gap by 0.19 eV. Unless it is said below, a deep level stays put while those edges move, so its depth changes by that edge's shift.", "At a charge of +1, with one unpaired electron and 61% of the atoms' spin on two Te, it has 3 Te at 2.83 to 3.02 Å, where Cd had 4 Te at 2.86 Å (of which 1 Te is now 3.46 Å away), and lies 0.6 Å off the site. At a charge of 0, it has 3 Te at 2.77 to 3.01 Å, where Cd had 4 Te at 2.86 Å (of which 1 Te is now 3.58 Å away), and lies 0.8 Å off the site. At a charge of −1, with one unpaired electron and 36% of the atoms' spin on one Te, it has 2 Te at 2.82 to 3.21 Å and 2 Ag at 2.89 Å, where Cd had 4 Te at 2.86 Å (of which 2 Te are now 3.47 to 3.55 Å away), and lies 1.3 Å off the site, and one Te atom has moved 1.2 Å away from the defect's site. At a charge of −2, it has 2 Ag at 2.79 Å and 2 Te at 2.84 to 3.16 Å, where Cd had 4 Te at 2.86 Å (of which 2 Te are now 3.60 to 3.68 Å away), and lies 1.4 Å off the site, and one Te atom has moved 1.3 Å away from the defect's site.", "At a charge of +2 it or the atoms near it can rearrange, but the best such structure that was found misses being stable by 0.29 eV where it comes nearest: it has 4 Te at 2.97 to 3.08 Å, where Cd had 4 Te at 2.86 Å.", "These energies put the crystal 13 meV per atom above its competing phases of other formulas, which is within the functional's error, so it is taken as level with them, which narrows the chemical potentials' range or fixes them.", "At a charge of −1 the defect can capture a hole from the valence-band top, which frees 0.79 eV. The atoms then move, by 23.2 amu^½ Å in mass-weighted distance, and give 0.38 eV to phonons, so the emission peaks at 0.41 eV. Of that relaxation, 0.03 eV is the correction for the cell's size, mostly for the ions' polarisation beyond it. The motion and its forces are only those within the cell. By the forces that set off that motion, the phonons' mean energy is 8 meV, and so the Huang–Rhys factor is 47. That makes the band 0.13 eV wide at half its height in the cold, and 0.33 eV at 300 K. The two states' parabolas cross 0.11 eV up, which is the classical barrier to capture without light. Any error in HSE06's gap passes into these energies. Stiff modes rule the phonons' mean energy, and far softer ones the atoms' motion, so that Huang–Rhys factor can't be trusted. In our tests in GaN, this method's emission peaks were 0.15 to 0.9 eV too low.", "That near the conduction-band bottom, and at so high a charge, (−1/−2) may not lie in the gap at all, given the error of the correction for the cell's size.", "These numbers aren't settled, and are only for information. With the Fermi level at the valence-band top, the formation energy came out at 1.13 eV at a charge of +2.", "The level (+1/0) lies inside r²SCAN's own valence band, and would leave the gap if it moved with that edge to HSE06's. The level (−1/−2) lies inside r²SCAN's own conduction band, and would leave the gap if it moved with that edge to HSE06's. The level (+1/0) lies so near the valence-band top that the charge +1 may not be stable. The charge −1 is stable by only 0.11 eV, which is within this method's error, so it may not be stable at all. Places off the site weren't searched at a charge of +4, and so small an ion may lie lower at one. Only the nearest neighbours are listed, so longer bonds may be left out."]}, "run_times": {"this_property": ["Our DFT code, r²SCAN single point, 2 runs (8 atoms): 8 s (36 k-points) and 8 s (147 k-points) on 4 vCPUs (AMD EPYC).", "Our DFT code, r²SCAN single point with band energies, 5 runs (8 atoms): from 7 s (5×5×5 k-mesh, bands at 11 k-points) to 16 s (5×5×5 k-mesh, bands at 61 k-points) on 4 vCPUs, summing to 55 s.", "Our DFT code, HSE06 single point with band energies (8 atoms, 75 k-points, bands at 2 k-points): 79 s on 16 vCPUs (AMD EPYC).", "Our DFT code, HSE06 single point (8 atoms, 75 k-points): 25 s on 16 vCPUs (Intel Xeon 6975P-C).", "Our DFT code, r²SCAN DFPT Γ-point phonons, permittivity and Born charges with their ground state (8 atoms, 147 k-points, further k-points of its own for the field's response): 4.5 min on 4 vCPUs (Intel Xeon 6975P-C).", "pydefect, finite-size charge corrections, 24 runs: 2 to 3 s each on 4 vCPUs, summing to 62 s.", "Its runs, timed or not, include those on the perfect crystal, and any on an element, but not those behind its hull of competing phases."]}}